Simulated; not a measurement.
{"formula": "La6C2O2N", "space_group": "C2/m", "property": "orbital make-up of the electronic states", "method": {"name": "r²SCAN, with Löwdin's projections of the states", "program": "our DFT code", "known_error": "In our tests on 61 crystals, our DFT code and VASP agreed within 0.05 eV on a centre and 1 point on a share nine times in ten, but another choice of orbitals often changes a share by 10 to 60% of itself, and typically moves a centre by 0.1 eV, or by 0.3 for an early metal's d and 0.7 for a metal's p."}, "notes": ["Our DFT code projects the states on free atoms' orbitals, made orthogonal by Löwdin's method, and our own script averages over energy, so counts and shares are approximate.", "A shell's centre is the mean energy of the middle 80% of its filled states, over all its element's atoms, and its marks are the means around their 10% and 90% points. Its count includes its share of the bonds, so a formally empty shell has one too.", "What a shell has below the lowest energy that is counted, as in the 2s bands of N, O and F, is left out, so its count can be short.", "Energies are from the Fermi level, and states are counted down to −12 eV. A shell may have gaps between its marks, so its centre is a mean and needn't be a level. Weight in a distant band can pull a mark far out, and the centre too.", "Densities of states are of both spins, and are converged to about 5%, except beside narrow peaks and in dips. Those at the Fermi level are averaged over about 0.1 eV, so beside a steep edge they take in its tail.", "The rest of the states lies in shells that aren't named, such as most elements' outer s, or in no orbital, as between the atoms. Most metals' empty p shells aren't projected on, so their neighbours' counts and shares take in part of that weight.", "The d shell of La is wide enough to take in part of the neighbours' states, so its weight in the filled states and at the Fermi level can be too high.", "The f shell of La is empty in the free atom, so its count is mixed in from other states, and its weight in the filled states and at the Fermi level depends much on the projection.", "The remaining notes are on the crystal's structure and ground state.", "r²SCAN can give a metal moments that are too large, or that the real one lacks, and can choose the wrong order."], "caution": "The crystal's structure or ground state is in some doubt; see the notes after the results.", "values": {"filled_shells": {"La 5d": {"electrons_per_atom": 1.7, "centre_eV": -2.25, "lower_mark_eV": -6.1, "upper_mark_eV": -0.4}, "La 4f": {"electrons_per_atom": 0.2, "centre_eV": -2.26, "lower_mark_eV": -5.4, "upper_mark_eV": -0.5}, "C 2p": {"electrons_per_atom": 3.1, "centre_eV": -1.52, "lower_mark_eV": -2.1, "upper_mark_eV": -1.1}, "O 2p": {"electrons_per_atom": 4.8, "centre_eV": -4.56, "lower_mark_eV": -4.8, "upper_mark_eV": -3.7}, "N 2p": {"electrons_per_atom": 3.9, "centre_eV": -2.76, "lower_mark_eV": -3.3, "upper_mark_eV": -2.2}}, "states_at_the_fermi_level_per_eV_per_atom": 0.33, "mean_states_per_eV_per_atom_in_ranges_from_the_fermi_level": {"−1.5 to 0 eV": 0.51, "−0.3 to 0 eV": 0.32, "0 to 0.3 eV": 0.38, "0 to 1.5 eV": 0.55}, "shares_at_the_fermi_level_percent": {"La 5d": 80, "La 4f": 8, "C 2p": 4, "O 2p": 2, "N 2p": 1, "the rest": 5}, "states_at_the_fermi_level_per_eV_per_atom_of_its_element": {"La 5d": 0.49, "La 4f": 0.049, "C 2p": 0.08, "O 2p": 0.03, "N 2p": 0.035}}, "structure": {"cell": {"a": 6.582, "b": 11.312, "c": 6.517, "beta": 110.29}, "sites": [["La", "4i", 0.2327, 0, 0.7677], ["La", "8j", 0.2422, 0.1734, 0.2458], ["C", "4g", 0, 0.3282, 0], ["O", "4h", 0, 0.1681, 0.5], ["N", "2a", 0, 0, 0]], "relaxed_in": "r²SCAN", "starting_structure": "a calculated one from the Alexandria database"}, "ground_state": {"method": "r²SCAN", "program": "our DFT code", "energy_above_hull_meV_per_atom": 36, "magnetic_order": "ferromagnetic", "kind_of_order_is_decided_in_this_method": false}, "notes_on_the_results": {"notes": ["Within 1.5 eV of the Fermi level the density of states, per eV and atom and averaged over about 0.1 eV, is highest (1.53) at −1.35 eV. It stays above half of that from −1.93 to −1.18 eV, which reaches beyond those 1.5 eV. Within 1.5 eV of the Fermi level it is lowest (0.060) at −0.95 eV.", "The remaining notes are on the crystal's structure and ground state.", "The magnetic order is undecided, since a rougher run with opposed spins, which are slight within the atomic spheres, ended near or below parallel spins and wasn't followed up."]}, "run_times": {"this_property": ["Our DFT code, r²SCAN single point with density of states (11 atoms, 294 k-points, 1,584-point k-mesh for the density of states, spin-polarised): 2.0 min on 16 vCPUs (AMD EPYC)."]}}